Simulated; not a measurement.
{"formula": "AmSiBO5", "space_group": "P3_1", "property": "magnetic ground state among collinear orders", "method": {"name": "r²SCAN", "program": "dft", "known_error": "On compounds of Ce, Yb and the actinides in our tests, it told rightly whether a magnet has a net moment or is an antiferromagnet in 29 of 41, and gave moments to 30 of 43 that have no magnetic order."}, "notes": ["The moments are spins alone, and a site's is that within a sphere whose radius is about 0.4 of its atom's shortest bond.", "The values with spin–orbit coupling rest on a further run, with no atom moved and the spins started along c. All the others leave it out.", "Nearly all the compounds of Am from which the hull is built are copies of like elements' compounds, so a missing competing phase is likelier than usual.", "A partly filled 5f shell has several states in r²SCAN, and a calculation can end in one that is up to 0.1 eV per atom above the lowest, with another gap and another ranking of the magnetic orders. In our tests against measurement, r²SCAN bound trivalent americium too weakly, by about 0.8 eV for each Am atom, and tetravalent by 0.4. So it can make americium divalent where it really isn't.", "The moments on americium are the spins alone, without the orbital moment. In trivalent americium, the usual kind, the orbital moment cancels the spin, so americium may really have no moment.", "r²SCAN puts the filled 5f levels of americium too high and the empty ones too low, so the real gap may be much wider than r²SCAN's, as it was by 1.5 to 2 eV in our tests of three dioxides.", "With spin–orbit coupling a gap in r²SCAN is usually too narrow, so it needn't be nearer the real one than the gap without."], "caution": "Some of these results are doubtful; see the notes after them.", "values": {"magnetic_order": "ferromagnetic", "kind_of_order_is_decided_in_this_method": true, "net_moment_μB_per_formula_unit": 6.0, "magnetisation_T": 0.79, "site_moments_μB": {"Am": 5.45}, "with_spin_orbit": {"sizes_of_spin_moments_μB": {"Am": 5.26}, "net_spin_moment_μB_per_formula_unit": 5.83}, "without_it_on_the_same_k_points": {"sizes_of_spin_moments_μB": {"Am": 5.45}, "net_spin_moment_μB_per_formula_unit": 6.0}, "list_of_orders": [{"order": "parallel spins", "energy_meV_per_magnetic_atom": 0}, {"order": "spins opposed in 2/3 of the Am–Am pairs at 4.18 Å, none at 4.22 Å and 2/3 at 5.28 Å", "energy_meV_per_magnetic_atom": 2.0}, {"order": "spins opposed in 1/3 of the Am–Am pairs at 4.18 Å, 1/3 at 4.22 Å and 1/3 at 5.28 Å", "energy_meV_per_magnetic_atom": 2.0}, {"order": "spins opposed in none of the Am–Am pairs at 4.18 Å, 2/3 at 4.22 Å and 2/3 at 5.28 Å", "energy_meV_per_magnetic_atom": 2.5}, {"order": "spins opposed in all of the Am–Am pairs at 4.18 Å, 1/3 at 4.22 Å and 1/3 at 5.28 Å", "energy_meV_per_magnetic_atom": 3.6}]}, "structure": {"cell": {"a": 6.776, "c": 6.696}, "sites": [["Am", "3a", 0.0022, 0.4084, 0], ["Si", "3a", 0.0011, 0.4198, 0.4962], ["B", "3a", 0.1161, 0.1026, 0.3537], ["O", "3a", 0.0581, 0.0039, 0.551], ["O", "3a", 0.1405, 0.3354, 0.3475], ["O", "3a", 0.1532, 0.6067, 0.6612], ["O", "3a", 0.3524, 0.1575, 0.3032], ["O", "3a", 0.524, 0.3838, 0.6701]], "relaxed_in": "r²SCAN", "starting_structure": "a guess, made by putting other elements into another crystal's structure, with its cell estimated from like compounds, by learned potentials and a fit to DFT's volumes"}, "ground_state": {"method": "r²SCAN", "program": "dft", "energy_above_hull_meV_per_atom": 0}, "notes_on_the_results": {"notes": ["By their coarse meshes of k-points, the list's energies can be several meV off.", "One compound that might be among its lowest competing phases, Am₃Si₂O₇(BO₃) (structure by analogy, space group Pbca, with 128 atoms in its primitive cell), went uncalculated, so the energy above the hull may be too low.", "This is the lowest state found from nine collinear starts. The list's distances and energies, per Am, are from rougher runs with fewer k-points, on the structure relaxed from parallel spins. With the full k-points, and relaxed only where that promised a gain, the best other state lies 1.9 meV per Am higher. The list leaves out further states, from +3.7 up."]}}